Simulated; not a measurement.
{"film": "amorphous In–Ga–Zn oxide (In:Ga:Zn = 3:1:1)", "defect": "one added H", "method": "Plane-wave PAW DFT in VASP 6.6.1, with the potentials In_d, Ga_d_GW, Zn, O and H, at 450 eV, in a periodic amorphous cell of about 72 metal atoms, made self-consistent at the one k-point (¼, ¼, ¼). Each run begins with a rough one in PBEsol, which in a charged cell gives a BRMIX warning, as it starts from neutral atoms. Every run is a single point at a structure that r²SCAN relaxed in our DFT code, in a cell that a learned potential had quenched. A defect's structure is a minimum from a search about one site. It needn't be the lowest there, nor its charge the stable one. The cell has one defect for about 100 O, and a uniform background cancels any charge. Its O are matched to the perfect film's by the least movement, which also names any vacant site, and a distance from the defect is from the nearest of that site and its H. The O K edge is the absorption of X-rays by one O's 1s electron, in the dipole approximation, as the mean of three polarisations. The cell is made self-consistent, without spin, with a whole 1s electron or half of one taken from that O and from the cell, in the meta-GGA r²SCAN or LAK. With that density held, the empty levels are found at four special k-points. A line's energy is its level, plus the cost in total energy of the whole hole in the same functional, plus one constant for each method, which puts crystalline ZnO's highest peak at 537.6 eV, the median of seven published spectra, which span 1.1 eV. Lines are Gaussians, 1 eV wide at half height, and there are no vibrations or excitations of a second electron. Everything is for 528 to 548 eV. The edge is where the cross-section first reaches 0.25 Mb, the mean energy is weighted by it, and a peak is a maximum that stands out by 3% of the highest. An initial-state shift is the depth of r²SCAN's 1s level with no hole, less the mean in the perfect cell. For that, the levels of the half of the atoms that lie furthest from the defect are aligned with the perfect cell's. The O is the hydroxyl's, or at a vacancy the one within 4 Å whose level the vacancy changes most, up or down. It's compared with the O at the same site of the perfect film. A film's spectrum would be the mean over all its O. The initial-state shifts aren't corrected for the charged defect's periodic images or background. In, Ga and Zn count as bonded to O within 2.65, 2.35 and 2.5 Å, and to H within 2.45, 2.2 and 2.25, and H to O within 1.3.", "film's_making": "The film is modelled by 8 cubic, periodic and stoichiometric cells of 168 atoms, with no surface and no hydrogen of their own. A learned potential cooled each from a melt, at 10 K/ps from 1,900 to 700 K, at no pressure. r²SCAN relaxed the cells to zero pressure, though a cube keeps a shear stress of about 1 GPa, and aged them: it put a vacancy (neutral, and +2) or a proton at each O, or a hydride beside each metal atom, relaxed, undid that and relaxed again, and kept any form that was over 0.04 eV lower with no O–O or metal–metal bond. A wider search can still find lower ones. A sputtered or ALD film isn't made so, and its structure may differ.", "known_errors": "At three sites in r²SCAN with a whole hole, a 3×3×3 mesh in place of the four k-points changed the cross-section by 1% on average, and moved the edge and peaks by at most 0.1 eV, though a faint peak can come or go. No larger cell was tried, and no second code has repeated a spectrum.", "lab_check": "Six measured peaks of crystalline β-Ga₂O₃, In₂O₃ and Mg(OH)₂ were compared with our nearest ones. On the scale that we had fixed beforehand, from the highest peaks of ZnO and MgO, r²SCAN's with a whole hole were 1.0 eV off on average, or 30% of the peaks' spacing, which misses our bar of 15%. That matched different peaks of MgO, so after seeing the spectra we set the scale here on ZnO alone. On it the miss is 0.5 eV (15%) with a whole hole in either functional, which is no fresh test. Half a hole does as well on the oxides, but gives no separate first peak in the hydroxide. The heights weren't checked, and we found no measured spectrum of a film like these or of a defect.", "series": "O K edges: added H atoms in amorphous In–Ga–Zn oxide (In:Ga:Zn = 3:1:1)", "cell": {"name": "cell 4, site 144", "atoms_with_no_defect": "In42 Ga14 Zn14 O98", "side_Å": 13.01, "film's_density_g/cm³": 6.27}, "charge": "+1", "hydrogen_is": "a hydroxyl", "atoms_within_4_Å_of_the_defect_or_described_below,_by_their_numbers_in_this_cell,_xyz_in_Å": "H 168: 0.00 0.00 0.00; O 144: 0.00 -0.93 0.37; O 117: 0.39 1.34 -0.89; Zn 57: -0.25 -1.98 -1.31; Zn 65: 2.11 1.23 0.12; In 23: -1.03 -0.94 2.24; Zn 68: 1.28 0.55 -2.45; O 80: -1.29 1.20 2.24; Zn 56: 1.98 -1.16 1.73; O 139: 1.33 -1.39 -2.39; O 125: 3.02 -0.52 0.26; Ga 49: -0.48 2.94 -0.96; O 103: -2.23 -1.73 -1.62; O 97: 1.85 1.96 1.90; O 92: 0.77 -0.69 3.24; Zn 64: 2.91 -1.91 -1.25; O 155: -1.06 -3.18 1.65; Ga 47: -3.51 -1.27 -0.43; O 148: -2.24 3.01 -0.35; O 116: -3.77 0.43 0.38; O 81: 3.20 1.59 -1.54; In 17: 0.10 3.14 2.38", "O": "atom 144", "is": "a hydroxyl's O", "neighbours_(and_how_many_O_each_metal_has)": "Zn at 1.99 Å (4 O), In at 2.13 Å (5 O), Zn at 2.41 Å (5 O); H at 1.000 Å", "from_the_defect_Å": 1.0, "in_the_perfect_film": "Zn at 1.96 Å (4 O), Zn at 2.06 Å (5 O), In at 2.08 Å (5 O), Zn at 2.14 Å (4 O)", "moved_from_there_Å": 0.37, "initial-state_shift_in_r²SCAN_eV": 0.86, "of_which_the_change_from_the_perfect_film_eV": 0.94, "absorption_in_the_perfect_film": {"cross-section_in_Mb_at_every_0.5_eV_from_528_eV": {"r²SCAN, whole hole": "0.00 0.00 0.00 0.00 0.03 0.10 0.19 0.31 0.44 0.54 0.62 0.73 0.84 0.84 0.76 0.69 0.64 0.70 0.75 0.74 0.75 0.77 0.74 0.61 0.52 0.53 0.54 0.51 0.50 0.48 0.43 0.35 0.34 0.39 0.42 0.39 0.37 0.38 0.34 0.29 0.26", "r²SCAN, half a hole": "0.00 0.00 0.00 0.02 0.08 0.16 0.27 0.39 0.49 0.56 0.64 0.73 0.79 0.81 0.80 0.75 0.77 0.85 0.91 0.92 0.87 0.87 0.84 0.75 0.72 0.70 0.68 0.67 0.65 0.61 0.50 0.43 0.46 0.49 0.47 0.45 0.47 0.44 0.38 0.32 0.30", "LAK, whole hole": "0.00 0.00 0.00 0.01 0.05 0.13 0.22 0.33 0.46 0.54 0.62 0.72 0.81 0.80 0.74 0.67 0.63 0.68 0.73 0.72 0.71 0.72 0.70 0.57 0.49 0.51 0.52 0.50 0.50 0.47 0.41 0.35 0.35 0.40 0.40 0.36 0.36 0.37 0.33 0.28 0.26"}, "peaks_in_eV_(and_Mb)": {"r²SCAN, whole hole": "534.2 (0.86), 538.6 (0.77), 540.8 (0.54), 544.9 (0.42)", "r²SCAN, half a hole": "534.6 (0.81), 537.3 (0.93), 544.5 (0.49)", "LAK, whole hole": "534.1 (0.82), 537.0 (0.73), 540.8 (0.52), 544.8 (0.41)"}, "edge_eV": {"r²SCAN, whole hole": 531.27, "r²SCAN, half a hole": 530.93, "LAK, whole hole": 531.17}, "mean_energy_eV": {"r²SCAN, whole hole": 538.52, "r²SCAN, half a hole": 538.68, "LAK, whole hole": 538.44}}, "absorption_with_the_defect": {"cross-section_in_Mb_at_every_0.5_eV_from_528_eV": {"r²SCAN, whole hole": "0.00 0.00 0.00 0.00 0.00 0.00 0.00 0.01 0.06 0.13 0.26 0.43 0.55 0.63 0.71 0.75 0.75 0.70 0.64 0.68 0.94 1.31 1.27 1.07 1.04 1.03 0.87 0.64 0.50 0.46 0.45 0.45 0.43 0.37 0.36 0.36 0.38 0.40 0.35 0.35 0.36", "r²SCAN, half a hole": "0.00 0.00 0.00 0.00 0.00 0.00 0.01 0.04 0.10 0.19 0.31 0.44 0.55 0.62 0.64 0.63 0.64 0.61 0.53 0.53 0.68 0.95 1.14 1.12 1.09 1.15 1.25 1.21 1.02 0.81 0.70 0.63 0.55 0.50 0.47 0.48 0.51 0.46 0.44 0.46 0.43", "LAK, whole hole": "0.00 0.00 0.00 0.00 0.00 0.00 0.00 0.02 0.06 0.13 0.26 0.43 0.56 0.63 0.70 0.73 0.74 0.71 0.69 0.73 0.92 1.22 1.16 0.99 1.01 1.02 0.87 0.65 0.49 0.46 0.45 0.45 0.44 0.38 0.36 0.36 0.38 0.39 0.35 0.34 0.36"}, "peaks_in_eV_(and_Mb)": {"r²SCAN, whole hole": "535.8 (0.76), 538.7 (1.35), 546.3 (0.40)", "r²SCAN, half a hole": "534.9 (0.64), 539.1 (1.16), 541.1 (1.25), 545.9 (0.51)", "LAK, whole hole": "535.8 (0.74), 538.6 (1.25), 540.3 (1.03)"}, "edge_eV": {"r²SCAN, whole hole": 532.96, "r²SCAN, half a hole": 532.76, "LAK, whole hole": 532.97}, "mean_energy_eV": {"r²SCAN, whole hole": 539.56, "r²SCAN, half a hole": 540.16, "LAK, whole hole": 539.56}}, "change_from_the_perfect_film_eV": {"edge": {"r²SCAN, whole hole": 1.69, "r²SCAN, half a hole": 1.83, "LAK, whole hole": 1.8}, "mean energy": {"r²SCAN, whole hole": 1.04, "r²SCAN, half a hole": 1.48, "LAK, whole hole": 1.11}}, "run_times": ["r²SCAN ground state, with core levels and field gradients, in VASP, 2 runs (168 to 169 atoms): 643 to 842 s each on 16 vCPUs (AMD EPYC).", "r²SCAN single point with a core hole, and its absorption at that density, in VASP, 2 runs (168 to 169 atoms): 1,671 to 2,449 s each on 16 vCPUs (AMD EPYC, Intel Xeon).", "r²SCAN single point with half a core hole, and its absorption at that density, in VASP, 2 runs (168 to 169 atoms): 2,229 to 2,305 s each on 16 vCPUs (AMD EPYC, Intel Xeon).", "LAK single point with a core hole, and its absorption at that density, in VASP, 2 runs (168 to 169 atoms): 1,588 to 2,223 s each on 16 vCPUs (AMD EPYC).", "LAK ground state, with core levels and field gradients, in VASP, 2 runs (168 to 169 atoms): 495 to 1,127 s each on 16 vCPUs (Intel Xeon)."]}